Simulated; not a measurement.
{"formula": "LaAuAs", "space_group": "P3m1", "property": "relaxed structure and formation energy", "method": {"name": "r²SCAN", "program": "our DFT code", "known_error": "On compounds other than oxides and halides in our tests, it missed measured formation enthalpies by 0.06 eV per atom and volumes by 1.6% on average. Its competing phases and elements may have used any of our builds. Put on one zero, their energies agreed within 0.13 meV per atom in nine of ten, but about one magnetic run in fifty ended in another state."}, "notes": ["A learned potential took the relaxation's first steps, and DFT finished it. No distortion of lower symmetry was looked for, except any that an order of spins or orbitals brings, so the crystal may be unstable against one.", "The values with spin–orbit coupling rest on a further run, with no atom moved. All the others leave it out. In our tests on six compounds, our DFT code and VASP differed by 0.01 eV per atom on average in the coupling's effect on the formation energy.", "The hull is built from a list of measured and predicted phases of these elements, in the same method. Most of those were relaxed by a learned potential and then loosely by DFT, which in a few left the potential's cell as it was.", "In our tests the cohesive energies of 22 transition metals missed by 0.4 eV per atom on average, and a compound carries its elements' errors in proportion.", "The states at the Fermi level are averaged over about 0.1 eV.", "The formation energy is relative to double hcp La, fcc Au and black As (not its usual form)."], "values": {"formation_energy_eV_per_atom": -1.117, "energy_above_hull_meV_per_atom": 108, "cohesive_energy_eV_per_atom": 4.52, "band_gap_eV": 0.0, "states_at_fermi_level_per_eV_per_atom": 0.51, "unenhanced_sommerfeld_coefficient_mJ_per_K2_per_mol_of_atoms": 1.2, "density_g_per_cm3": 9.45, "volume_Å3_per_atom": 24.05, "magnetic_order": "none", "formation_energy_with_spin_orbit_eV_per_atom": -1.137, "band_gap_with_spin_orbit_eV": 0.0, "states_at_fermi_level_with_spin_orbit_per_eV_per_atom": 0.5, "dimensions_of_bonding": 3, "is_polar": true, "nearest_neighbours_Å": {"Au–As": 2.59, "La–Au": 3.17}, "neighbours": {"La": "6 Au (3 at 3.17 and 3 at 3.50 Å) and 6 As (3 at 3.19 and 3 at 3.47 Å) [LaAs₆ trigonal prism]", "Au": "3 As at 2.59 Å and 6 La (3 at 3.17 and 3 at 3.50 Å)", "As": "3 Au at 2.59 Å and 6 La (3 at 3.19 and 3 at 3.47 Å)"}, "lowest_mixture_of_other_formulas": [{"formula": "LaAs", "space_group": "Fm-3m", "share_of_atoms": 0.667, "formation_energy_eV_per_atom": -1.838, "structure_is_from": "the Materials Project"}, {"formula": "Au", "share_of_atoms": 0.333}], "energy_above_that_mixture_meV_per_atom": 108}, "structure": {"cell": {"a": 4.401, "c": 4.301}, "sites": [["La", "1a", 0, 0, 0], ["Au", "1b", "1/3", "2/3", 0.4405], ["As", "1c", "2/3", "1/3", 0.5508]], "relaxed_in": "r²SCAN", "before_relaxation": {"source": "a calculated one from the Alexandria database", "space_group": "P3m1", "cell": {"a": 4.455, "c": 4.223}, "sites": [["La", "1a", 0, 0, 0], ["Au", "1b", "1/3", "2/3", 0.4561], ["As", "1c", "2/3", "1/3", 0.5348]]}}, "notes_on_the_results": {"notes": ["Through its 6 As, La shares faces with 2 La, edges with 6 La and 6 Au, and corners with 12 La (La–As–La 135°) and 6 Au. Through its 3 As, Au shares edges with 6 La, and corners with 6 La and 6 Au (Au–As–Au 117°).", "Another structure of this formula, one built by analogy with a form of LaAuSb, in space group P6_3/mmc, lies 33 meV per atom below the crystal. That structure has a formation energy of −1.150 eV per atom and 24.1 Å³ per atom, and is listed with 12 atoms in its primitive cell. On its own mesh of k-points, that structure's gap is zero in r²SCAN.", "No lower state came from starting with parallel or opposed spins."]}, "run_times": {"relaxation_and_ground_state": ["The learned potential PET-MAD, first guess at the structure, which DFT may not use (3 atoms): 14 s on 4 vCPUs (AMD EPYC).", "Our DFT code, r²SCAN single point, 9 runs: from 7 s (3 atoms, 8×8×8 k-mesh, light settings) to 41 s (6 atoms, 256 k-points, spin-polarised, light settings) on 4 vCPUs (Intel Xeon), summing to 2.5 min.", "Our DFT code, r²SCAN relaxation (3 atoms, 675 k-points, 5 steps): 16 s on 4 vCPUs (Intel Xeon).", "Our DFT code, r²SCAN relaxation (3 atoms, 3,600 k-points, 5 steps): 24 s on 16 vCPUs (Intel Xeon).", "Our DFT code, r²SCAN single point with band energies (3 atoms, 675 k-points, bands at 375 k-points): 13 s on 4 vCPUs (Intel Xeon).", "Our DFT code, r²SCAN single point with density of states (3 atoms, 2,250 k-points): 35 s on 4 vCPUs (Intel Xeon).", "Our DFT code, r²SCAN+SOC single point with density of states (3 atoms, 2,250 k-points): 17 s on 16 vCPUs (AMD EPYC).", "Together these used 26 vCPU-minutes."]}}